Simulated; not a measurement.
{"series": "Ions by the loss of H from SnH₄₋ₙ(NMe2)ₙ, in the gas", "what_changes": "the number of H ligands that NMe2 replaces, n", "about": "These values are gathered from the members' own records, and the series may have further members that aren't given here. A pair of members is compared in the methods that have both. The methods disagree on it if two put it in opposite orders, each by more than any stated margin, and it's otherwise too close to tell if one is within that margin. Signs are counted likewise. A percentage is null where the mean size is within the margin. Agreement between methods doesn't show that they're right.", "quantities": [{"quantity": "the threshold at 0 K of dissociative attachment, with the electron on what is lost, in eV", "methods_and_checks": ["A threshold is the least energy that an electron has to bring for the parts at rest, with no barrier or resonance calculated, and a negative one means that the step gives out energy. Single points in PySCF, in a triple-zeta basis with diffuse functions (quadruple zeta for CCSD(T)), on ωB97X-D3(BJ) structures, with a shared spin–orbit shift and, unless the value is vertical, zero-point energy. A member may never have been made. Each ion has the lowest form that any start reached. Other isomers weren't searched for, and may lie lower. Thresholds of attachment aren't checked against measurements."], "members": [{"member": "e⁻ + SnH3(NMe2) → SnH2(NMe2) + H⁻", "ωB97M-V": 2.24, "PBE0-D3(BJ)": 2.25, "r²SCAN-D4": 2.11, "B2GP-PLYP-D3(BJ)": 2.38, "CCSD(T)": 2.3}, {"member": "e⁻ + SnH2(NMe2)2 → SnH(NMe2)2 + H⁻", "ωB97M-V": 2.22, "PBE0-D3(BJ)": 2.21, "r²SCAN-D4": 2.01, "B2GP-PLYP-D3(BJ)": 2.35, "CCSD(T)": 2.27}], "agreement": {"margin": 0.05, "all methods": {"on_each_member's_sign": {"agree": 2, "disagree": 0}, "on_each_pair's_order": {"agree": 0, "disagree": 0, "too_close_to_tell": 1}}, "PBE0-D3(BJ) against ωB97M-V": {"on_each_member's_sign": {"agree": 2, "disagree": 0}, "on_each_pair's_order": {"agree": 0, "disagree": 0, "too_close_to_tell": 1}, "mean_difference": 0.0, "mean_absolute_difference_as_percent_of_the_mean_size": 0.4, "mean_absolute_difference_in_changes_between_members_as_percent_of_their_mean_size": null}, "r²SCAN-D4 against ωB97M-V": {"on_each_member's_sign": {"agree": 2, "disagree": 0}, "on_each_pair's_order": {"agree": 0, "disagree": 0, "too_close_to_tell": 1}, "mean_difference": -0.17, "mean_absolute_difference_as_percent_of_the_mean_size": 7.6, "mean_absolute_difference_in_changes_between_members_as_percent_of_their_mean_size": null}, "B2GP-PLYP-D3(BJ) against ωB97M-V": {"on_each_member's_sign": {"agree": 2, "disagree": 0}, "on_each_pair's_order": {"agree": 0, "disagree": 0, "too_close_to_tell": 1}, "mean_difference": 0.135, "mean_absolute_difference_as_percent_of_the_mean_size": 6.1, "mean_absolute_difference_in_changes_between_members_as_percent_of_their_mean_size": null}, "CCSD(T) against ωB97M-V": {"on_each_member's_sign": {"agree": 2, "disagree": 0}, "on_each_pair's_order": {"agree": 0, "disagree": 0, "too_close_to_tell": 1}, "mean_difference": 0.055, "mean_absolute_difference_as_percent_of_the_mean_size": 2.5, "mean_absolute_difference_in_changes_between_members_as_percent_of_their_mean_size": null}}}, {"quantity": "the threshold at 0 K of dissociative ionisation, in eV", "methods_and_checks": ["A threshold is the least energy that an electron has to bring for the parts at rest, with no barrier or resonance calculated, and a negative one means that the step gives out energy. Single points in PySCF, in a triple-zeta basis with diffuse functions (quadruple zeta for CCSD(T)), on ωB97X-D3(BJ) structures, with a shared spin–orbit shift and, unless the value is vertical, zero-point energy. A member may never have been made. Each ion has the lowest form that any start reached. Other isomers weren't searched for, and may lie lower. The check that follows covers only the members that are marked as within it. On 16 measured thresholds of dissociative ionisation (of halomethanes, three hydrides and three carbonyls), ωB97M-V is off by a mean of 0.25 eV (2.1%), which passes the limit of 3% that was set beforehand, as do its trends."], "members": [{"member": "e⁻ + SnH3(NMe2) → SnH2(NMe2)⁺ + H + 2 e⁻", "ωB97M-V": 9.64, "PBE0-D3(BJ)": 9.5, "r²SCAN-D4": 9.54, "B2GP-PLYP-D3(BJ)": 9.45, "CCSD(T)": 9.59}, {"member": "e⁻ + SnH2(NMe2)2 → SnH(NMe2)2⁺ + H + 2 e⁻", "ωB97M-V": 9.3, "PBE0-D3(BJ)": 9.14, "r²SCAN-D4": 9.17, "B2GP-PLYP-D3(BJ)": 9.1, "CCSD(T)": 9.24}], "agreement": {"margin": 0.05, "all methods": {"on_each_member's_sign": {"agree": 2, "disagree": 0}, "on_each_pair's_order": {"agree": 1, "disagree": 0}}, "PBE0-D3(BJ) against ωB97M-V": {"on_each_member's_sign": {"agree": 2, "disagree": 0}, "on_each_pair's_order": {"agree": 1, "disagree": 0}, "mean_difference": -0.15, "mean_absolute_difference_as_percent_of_the_mean_size": 1.6, "mean_absolute_difference_in_changes_between_members_as_percent_of_their_mean_size": 5.9}, "r²SCAN-D4 against ωB97M-V": {"on_each_member's_sign": {"agree": 2, "disagree": 0}, "on_each_pair's_order": {"agree": 1, "disagree": 0}, "mean_difference": -0.115, "mean_absolute_difference_as_percent_of_the_mean_size": 1.2, "mean_absolute_difference_in_changes_between_members_as_percent_of_their_mean_size": 8.8}, "B2GP-PLYP-D3(BJ) against ωB97M-V": {"on_each_member's_sign": {"agree": 2, "disagree": 0}, "on_each_pair's_order": {"agree": 1, "disagree": 0}, "mean_difference": -0.195, "mean_absolute_difference_as_percent_of_the_mean_size": 2.1, "mean_absolute_difference_in_changes_between_members_as_percent_of_their_mean_size": 2.9}, "CCSD(T) against ωB97M-V": {"on_each_member's_sign": {"agree": 2, "disagree": 0}, "on_each_pair's_order": {"agree": 1, "disagree": 0}, "mean_difference": -0.055, "mean_absolute_difference_as_percent_of_the_mean_size": 0.6, "mean_absolute_difference_in_changes_between_members_as_percent_of_their_mean_size": 2.9}}}, {"quantity": "the threshold at 0 K of dissociative attachment, with the electron on what remains, in eV", "methods_and_checks": ["A threshold is the least energy that an electron has to bring for the parts at rest, with no barrier or resonance calculated, and a negative one means that the step gives out energy. Single points in PySCF, in a triple-zeta basis with diffuse functions (quadruple zeta for CCSD(T)), on ωB97X-D3(BJ) structures, with a shared spin–orbit shift and, unless the value is vertical, zero-point energy. A member may never have been made. Each ion has the lowest form that any start reached. Other isomers weren't searched for, and may lie lower. Thresholds of attachment aren't checked against measurements."], "members": [{"member": "e⁻ + SnH3(NMe2) → SnH2(NMe2)⁻ + H", "ωB97M-V": 1.11, "PBE0-D3(BJ)": 1.06, "r²SCAN-D4": 1.03, "B2GP-PLYP-D3(BJ)": 1.07, "CCSD(T)": 1.1}, {"member": "e⁻ + SnH2(NMe2)2 → SnH(NMe2)2⁻ + H", "ωB97M-V": 0.92, "PBE0-D3(BJ)": 0.87, "r²SCAN-D4": 0.8, "B2GP-PLYP-D3(BJ)": 0.86, "CCSD(T)": 0.91}], "agreement": {"margin": 0.05, "all methods": {"on_each_member's_sign": {"agree": 2, "disagree": 0}, "on_each_pair's_order": {"agree": 1, "disagree": 0}}, "PBE0-D3(BJ) against ωB97M-V": {"on_each_member's_sign": {"agree": 2, "disagree": 0}, "on_each_pair's_order": {"agree": 1, "disagree": 0}, "mean_difference": -0.05, "mean_absolute_difference_as_percent_of_the_mean_size": 4.9, "mean_absolute_difference_in_changes_between_members_as_percent_of_their_mean_size": 0.0}, "r²SCAN-D4 against ωB97M-V": {"on_each_member's_sign": {"agree": 2, "disagree": 0}, "on_each_pair's_order": {"agree": 1, "disagree": 0}, "mean_difference": -0.1, "mean_absolute_difference_as_percent_of_the_mean_size": 9.9, "mean_absolute_difference_in_changes_between_members_as_percent_of_their_mean_size": 21.1}, "B2GP-PLYP-D3(BJ) against ωB97M-V": {"on_each_member's_sign": {"agree": 2, "disagree": 0}, "on_each_pair's_order": {"agree": 1, "disagree": 0}, "mean_difference": -0.05, "mean_absolute_difference_as_percent_of_the_mean_size": 4.9, "mean_absolute_difference_in_changes_between_members_as_percent_of_their_mean_size": 10.5}, "CCSD(T) against ωB97M-V": {"on_each_member's_sign": {"agree": 2, "disagree": 0}, "on_each_pair's_order": {"agree": 1, "disagree": 0}, "mean_difference": -0.01, "mean_absolute_difference_as_percent_of_the_mean_size": 1.0, "mean_absolute_difference_in_changes_between_members_as_percent_of_their_mean_size": 0.0}}}]}